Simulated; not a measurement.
{"formula": "LaPdSnGe", "space_group": "Cmcm", "property": "orbital make-up of the electronic states", "method": {"name": "r²SCAN, with Löwdin's projections of the states", "program": "our DFT code", "known_error": "In our tests on 61 crystals, our DFT code and VASP agreed within 0.05 eV on a centre and 1 point on a share nine times in ten, but another choice of orbitals often changes a share by 10 to 60% of itself, and typically moves a centre by 0.1 eV, or by 0.3 for an early metal's d and 0.7 for a metal's p."}, "notes": ["Our DFT code projects the states on free atoms' orbitals, made orthogonal by Löwdin's method, and our own script averages over energy, so counts and shares are approximate.", "A shell's centre is the mean energy of the middle 80% of its filled states, over all its element's atoms, and its marks are the means around their 10% and 90% points. Its count includes its share of the bonds, so a formally empty shell has one too.", "Energies are from the Fermi level, and states are counted down to −12 eV, or −17 for La 5d, Sn 5s, Sn 5p, Ge 4s and Ge 4p. A shell may have gaps between its marks, so its centre is a mean and needn't be a level. Weight in a distant band can pull a mark far out, and the centre too.", "Densities of states are of both spins, and are converged to about 5%, except beside narrow peaks and in dips. Those at the Fermi level are averaged over about 0.1 eV, so beside a steep edge they take in its tail.", "The rest of the states lies in shells that aren't named, such as most elements' outer s, or in no orbital, as between the atoms. Most metals' empty p shells aren't projected on, so their neighbours' counts and shares take in part of that weight.", "The d shell of La is wide enough to take in part of the neighbours' states, so its weight in the filled states and at the Fermi level can be too high.", "The f shell of La is empty in the free atom, so its count is mixed in from other states, and its weight in the filled states and at the Fermi level depends much on the projection.", "These states are calculated without spin–orbit coupling, which would split Sn 5p."], "structure": {"cell": {"a": 4.501, "b": 18.257, "c": 4.574}, "sites": [["La", "4c", 0, 0.12, 0.25], ["Pd", "4c", 0, 0.3118, 0.25], ["Sn", "4c", 0, 0.4554, 0.25], ["Ge", "4c", 0, 0.7485, 0.25]], "relaxed_in": "r²SCAN", "starting_structure": "a calculated one from the Open Quantum Materials Database"}, "values": {"filled_shells": {"La 5d": {"electrons_per_atom": 2.1, "centre_eV": -2.34, "lower_mark_eV": -7.5, "upper_mark_eV": -0.4}, "La 4f": {"electrons_per_atom": 0.2, "centre_eV": -1.62, "lower_mark_eV": -5.2, "upper_mark_eV": -0.2}, "Pd 4d": {"electrons_per_atom": 9.2, "centre_eV": -3.78, "lower_mark_eV": -5.2, "upper_mark_eV": -2.1}, "Sn 5s": {"electrons_per_atom": 1.3, "centre_eV": -7.75, "lower_mark_eV": -9.5, "upper_mark_eV": -3.6}, "Sn 5p": {"electrons_per_atom": 2.8, "centre_eV": -2.65, "lower_mark_eV": -6.1, "upper_mark_eV": -0.8}, "Ge 4s": {"electrons_per_atom": 1.4, "centre_eV": -8.75, "lower_mark_eV": -10.4, "upper_mark_eV": -2.9}, "Ge 4p": {"electrons_per_atom": 2.7, "centre_eV": -3.11, "lower_mark_eV": -6.0, "upper_mark_eV": -0.7}}, "states_at_the_fermi_level_per_eV_per_atom": 0.38, "mean_states_per_eV_per_atom_in_ranges_from_the_fermi_level": {"−1.5 to 0 eV": 0.55, "−0.3 to 0 eV": 0.4, "0 to 0.3 eV": 0.36, "0 to 1.5 eV": 0.44}, "shares_at_the_fermi_level_percent": {"La 5d": 31, "Ge 4p": 20, "Sn 5p": 18, "Pd 4d": 15, "La 4f": 6, "Ge 4s": 3, "Sn 5s": 2, "the rest": 4}, "states_at_the_fermi_level_per_eV_per_atom_of_its_element": {"La 5d": 0.47, "La 4f": 0.095, "Pd 4d": 0.22, "Sn 5s": 0.03, "Sn 5p": 0.27, "Ge 4s": 0.052, "Ge 4p": 0.3}}, "ground_state": {"method": "r²SCAN", "program": "our DFT code", "energy_above_hull_meV_per_atom": 17, "magnetic_order": "none"}, "notes_on_the_results": {"notes": ["Within 1.5 eV of the Fermi level the density of states, per eV and atom and averaged over about 0.1 eV, is highest (1.03) at the upper end of that range. Within 1.5 eV of the Fermi level it is lowest (0.26) at +0.80 eV."]}, "run_times": {"this_property": ["Our DFT code, r²SCAN single point with density of states (8 atoms, 8×8×8 k-mesh, 3,150-point k-mesh for the density of states): 39 s on 16 vCPUs (AMD EPYC)."]}}